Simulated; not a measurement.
{"formula": "Na2Mg2RuH8", "space_group": "Pbam", "property": "lattice thermal conductivity", "of": {"temperature_K": 300}, "method": {"name": "the phonons' Boltzmann equation with three-phonon, four-phonon and isotope scattering, and wave-like tunnelling between branches, on forces from r²SCAN", "program": "The DFT code, phono3py 4.13 and FourPhonon 1.3, with our own scripts for the force constants", "known_error": "In our tests near 300 K, some in PBEsol, crystals that were too anharmonic for this method or had imaginary modes came out at 0.3 to 4 times the measured value."}, "notes": ["The crystal is taken as perfectly ordered, and any mixing of its elements on one kind of site, as in a solid solution, would usually lower the conductivity, and greatly if their masses differ widely.", "Wavevectors q are in the reciprocal axes of the conventional cell.", "The remaining notes are on the crystal's structure and ground state.", "The gap in r²SCAN is typically 20 to 30% too narrow, by our tests."], "caution": "Some of these results are doubtful; see the notes after them.", "values": {"conductivity_W_per_m_K": null}, "structure": {"cell": {"a": 5.337, "b": 11.005, "c": 4.619}, "sites": [["Na", "4g", 0.0016, 0.3595, 0], ["Mg", "4h", 0.041, 0.868, 0.5], ["Ru", "2a", 0, 0, 0], ["H", "4g", 0.0394, 0.847, 0], ["H", "4h", 0.1434, 0.2808, 0.5], ["H", "8i", 0.2264, 0.0137, 0.2528]], "relaxed_in": "r²SCAN", "starting_structure": "a calculated one from the Materials Cloud three-dimensional crystals database, as copied in the data set Massive Atomic Diversity"}, "ground_state": {"method": "r²SCAN", "program": "dft", "energy_above_hull_meV_per_atom": 0, "magnetic_order": "none"}, "notes_on_the_results": {"notes": ["The conductivity isn't settled, since the calculation gives its phonons a mean width of 8.9% of their frequencies, which is too wide for the method, whose limit is 8%. That width may be the method's error, since the crystal has stiff bonds, with phonons up to 1925 cm⁻¹, and where such bonds swing, as in a molecular ion, this method can overstate four-phonon scattering. Without four-phonon scattering, whose calculated rates are unsure once they are so high, the mean width would be 3.5%. The fitted force constants give no imaginary phonon.", "The solution itself came to 3.66 W/(m K), as a mean over directions. That and the figures below may be far off, and count as no values. In our tests, crystals that were too anharmonic mostly came out at 0.4 to 0.9 times their measured conductivities, but CuI at 4 times. The force constants were fitted to the forces in 54 randomly displaced supercells, with Born charges found by perturbation theory with r²SCAN.", "By direction, the solution came to 4.51 W/(m K) along a, 2.66 along b and 3.80 along c.", "The heat capacity is 2.15 MJ/(m³ K). In displacements as large as classical thermal motion's, the cubic forces are 19% of the harmonic ones. The strongest bonds set that figure, which says little of a loosely held atom. Over all the modes, most of which carry little heat, the phonons' widths are on average 8.9% of their frequencies, and would be 3.5% without four-phonon scattering. Four-phonon collisions make 17% of the scattering of those that carry the heat.", "Half of the heat is carried by phonons below 62 cm⁻¹, and nine tenths below 197, in a spectrum that reaches 1925 and whose widest gap runs from 979 to 1282. Half is carried by free paths of over 25 nm, in modes that hold 0.79% of the heat capacity. Half is carried by phonons that are faster than 3.1 km/s, and half by those that live longer than 7.1 ps. These medians follow whichever modes still carry the heat, so more scattering can raise them.", "By frequency, in steps of 50 cm⁻¹ from zero, the shares of the heat are 37, 38, 11, 4, 3 and 2%, with 5% above 300. By branch, counted from the lowest at each wavevector, the first 6 carry 31, 19, 17, 2, 6 and 1%, and the other 72 together 24%.", "These are the 8 modes with the largest shares of the heat on this mesh of 243 wavevectors, each with its number of equivalent wavevectors, its frequency, speed and lifetime, and their joint share: branch 1 at q = (1/9, 0, 0), ×2, 22 cm⁻¹, 3.1 km/s, 120 ps, 6.1%; branch 3 at q = (1/9, 0, 0), ×2, 37 cm⁻¹, 5.2 km/s, 34 ps, 5.0%; branch 1 at q = (0, 0, 1/9), ×2, 25 cm⁻¹, 3.1 km/s, 64 ps, 4.2%; branch 2 at q = (1/9, 0, 1/9), ×4, 40 cm⁻¹, 3.7 km/s, 20 ps, 3.0%; branch 1 at q = (1/9, 1/3, 0), ×4, 40 cm⁻¹, 3.2 km/s, 20 ps, 3.0%; branch 3 at q = (0, 0, 1/9), ×2, 55 cm⁻¹, 6.5 km/s, 9.8 ps, 2.7%; branch 3 at q = (1/9, 0, 1/9), ×4, 62 cm⁻¹, 5.8 km/s, 6.8 ps, 2.6%; branch 1 at q = (1/9, 1/3, 1/9), ×8, 47 cm⁻¹, 3.1 km/s, 11 ps, 2.4%. The modes nearest Γ also stand for the longer waves that the mesh misses, so their shares, and those of the lowest frequencies, depend on the mesh. The four-phonon rates are sampled at random, so the lifetime and share of a mode that is scattered mostly that way can be far off.", "It would be 24% higher without four-phonon scattering, 1% higher with one isotope of each element, and the same by relaxation times. Tunnelling between modes gives 11% of it, or 0.39 W/(m K), which is left out of the shares of the heat above. Our own correction for the longest sound waves, which phono3py's mesh samples poorly, gives 14% of the conductivity. In grains of 100 nm, whose walls scatter every phonon, it is 2.72 W/(m K), or 74% as much. That includes 0.40 W/(m K) of tunnelling, which was calculated again with the walls' scattering added to the modes' widths. Of the heat in those grains, tunnelling aside, half is carried below 77 cm⁻¹ and nine tenths below 235, and the lowest three branches carry 57%. With tunnelling, the conductivity within such a grain is 3.08 W/(m K) along a, 2.17 along b and 2.91 along c. Tunnelling isn't calculated again for the mean values without four-phonon scattering and with one isotope of each element, but is held at 0.39 W/(m K).", "By the fitted force constants, the lowest optical mode at Γ is 77 cm⁻¹, moving the atoms mostly along a, with 63% of its kinetic energy on Ru, 21% on Na and 12% on Mg; and the lowest mode of the waves that double the cell, at q = (0, 1/2, 0), is 46 cm⁻¹, moving the atoms mostly along a, with 50% of its kinetic energy on Ru, 25% on Mg and 21% on Na. A mode can be low because its atoms are heavy, so these shares needn't show which atom is held most loosely.", "At 300 K its phonons are strongly damped. Heat then also shifts their frequencies, which is left out, and can change the value by a third or more. The widths and the four-phonon share may be too high, and the conductivity too low, since the crystal has stiff bonds, with phonons up to 1925 cm⁻¹, and where such bonds swing, as in a molecular ion, this method can overstate four-phonon scattering. Hydrogen's zero-point motion is large, and its effect on the force constants is left out. In our test, r²SCAN gave LiH 1.5 times its measured conductivity, and NaH 3 times a pressed pellet's.", "A separate calculation of its harmonic spectrum, by frozen waves, found no imaginary mode at its own wavevectors."]}, "run_times": {"this_property": ["Drawing of randomly displaced supercells: 2 s on 4 vCPUs (AMD EPYC).", "r²SCAN single point, 58 runs: from 8 s (104 atoms, 8 k-points) to 28 s (78 atoms, 36 k-points) on 16 vCPUs (AMD EPYC), summing to 15 min.", "r²SCAN DFPT permittivity and Born charges with their ground state (26 atoms, 40 k-points, further k-points of its own for the field's response): 15 s on 16 vCPUs (AMD EPYC).", "phono3py and FourPhonon, phonon Boltzmann transport with three-phonon scattering and randomly sampled four-phonon processes, after a fit of force constants to given forces (26 atoms, 243 three-phonon q-points): 4.8 min on 16 vCPUs (AMD EPYC).", "Together these used 5.4 vCPU-hours."]}}